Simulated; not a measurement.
{"formula": "AgCdCl3", "space_group": "C2/m", "property": "band gap", "method": {"name": "HSE06, without phonons or spin–orbit coupling, but for the values that name the coupling", "program": "dft", "known_error": "In our tests on 80 compounds of Cu or Ag, HSE06 missed the measured gap by 0.35 eV on average, and was usually too narrow."}, "notes": ["Coordinates of k are in the reciprocal axes of the conventional cell."], "caution": "The crystal's structure or ground state is in some doubt; see the notes after the results.", "structure": {"cell": {"a": 16.292, "b": 3.929, "c": 7.51, "beta": 95.57}, "sites": [["Ag", "4i", 0.0675, 0, 0.3861], ["Cd", "4i", 0.3332, 0, 0.1599], ["Cl", "4i", 0.1682, 0, 0.0835], ["Cl", "4i", 0.1871, 0, 0.6184], ["Cl", "4i", 0.4892, 0, 0.2358]], "relaxed_in": "r²SCAN+rVV10", "starting_structure": "a calculated one from the Alexandria database"}, "values": {"band_gap_eV": 3.43, "gap_type": "indirect, but nearly direct", "valence_top_at": "zone-boundary point k = (0, 0, 0.5)", "conduction_bottom_at": "Γ", "least_direct_gap_eV": 3.45, "least_direct_gap_at": "Γ", "band_gap_with_spin_orbit_eV": 3.39}, "ground_state": {"method": "r²SCAN+rVV10", "program": "dft", "energy_above_hull_meV_per_atom": 28, "band_gap_eV": 2.45, "magnetic_order": "none"}, "notes_on_the_results": {"notes": ["The gap with spin–orbit coupling is HSE06's, less the 0.04 eV that the coupling takes from the gap in r²SCAN on this structure.", "The remaining notes are on the crystal's structure and ground state.", "The crystal's strongest bonds, judged by their lengths, formed layers before its relaxation, and now form a three-dimensional network."]}, "run_times": {"this_property": ["HSE06 single point with band energies (10 atoms, 36 k-points, bands at 3 k-points): 10 s on 16 vCPUs (AMD EPYC).", "r²SCAN single point, 2 runs (10 atoms): 7 s (36 k-points) and 23 s (200 k-points) on 4 vCPUs (Intel Xeon).", "r²SCAN single point with band energies (10 atoms, 36 k-points, bands at 88 k-points): 6 s on 16 vCPUs (Intel Xeon).", "r²SCAN single point with band energies (10 atoms, 36 k-points, bands at 21 k-points): 9 s on 4 vCPUs (Intel Xeon).", "r²SCAN+SOC single point with band energies (10 atoms, 36 k-points, with a search for the band edges over many further k-points): 6 s on 16 vCPUs (AMD EPYC).", "Together these used 8.5 vCPU-minutes.", "Of these, the runs added for a study of the band edges with spin–orbit coupling (methods run: r²SCAN, r²SCAN+SOC) used 5.8 vCPU-minutes.", "A calculation may also rest on runs that weren't added for it."]}}